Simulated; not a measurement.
{"formula": "Cu3SbSe4", "space_group": "I-42m", "property": "Seebeck coefficient against doping and temperature", "of": {"carriers": "holes"}, "method": {"name": "Boltzmann equation at a constant relaxation time, on r²SCAN's bands with spin–orbit coupling", "program": "The DFT code and BoltzTraP2 26.3.1", "known_error": "In our tests on six undoped semimetals at 300 K, it had the wrong sign in four, and missed the measured coefficients by 9 to 177 μV/K. Our only test on a doped crystal whose bands overlap by over 0.1 eV in r²SCAN was Cu₃SbSe₄, which is really a semiconductor, and there it missed measured coefficients by up to 340 μV/K."}, "notes": ["BoltzTraP2 interpolated the bands from 672 k-points that symmetry leaves distinct, and misses further points near the edges by about 2 meV.", "Each mass is that of one parabolic band with as many holes and the same conductivity or Seebeck coefficient. Those are of the holes alone, and count the undoped crystal's own among them.", "The values without an axis are for grains of all orientations side by side.", "While one sign of carrier conducts, the coefficient depends on how the relaxation time changes with energy, and not on its length. The second set of values has scattering in proportion to the density of states, which in doped crystals missed measurements by more, nearly always falling short, and sometimes had the wrong sign. Among undoped semimetals it had the measured sign in CoSi, NbP, NbAs and TaAs, but on r²SCAN's bands not in Fe₂VAl.", "Doping only moves the Fermi level in the static crystal's bands, which is crude at 10²¹ per cm³. Phonon drag and polarons are left out, and whether the crystal can be so doped or so heated isn't calculated.", "The remaining notes are on the crystal's structure and ground state.", "r²SCAN puts Cu's and Ag's filled d levels too high, so such a compound's gap is typically 0.6 to 1.1 eV too narrow, and can close."], "caution": "Some of these results are doubtful; see the notes after them.", "values": {"net_doping_per_cm3": [1e+18, 1e+19, 1e+20, 1e+21], "seebeck_coefficient_microvolt_per_K": {"300 K": [22, 22, 22, 23], "600 K": [36, 36, 37, 44], "900 K": [44, 44, 46, 57]}, "seebeck_coefficient_with_scattering_by_density_of_states_microvolt_per_K": {"300 K": [12, 12, 13, 13], "600 K": [17, 17, 18, 19], "900 K": [20, 20, 20, 21]}, "seebeck_coefficient_by_axis_microvolt_per_K": {"a": {"300 K": [13, 13, 14, 19], "600 K": [22, 22, 24, 35], "900 K": [27, 27, 29, 45]}, "c": {"300 K": [49, 49, 47, 33], "600 K": [82, 82, 80, 64], "900 K": [101, 101, 100, 88]}}, "conductivity_over_relaxation_time_1e18_per_ohm_m_s": {"300 K": [59, 59, 61, 78], "600 K": [62, 62, 63, 80], "900 K": [67, 67, 68, 82]}, "conductivity_over_relaxation_time_by_axis_1e18_per_ohm_m_s": {"a": {"300 K": [68, 68, 69, 83], "600 K": [71, 71, 72, 85], "900 K": [77, 77, 78, 89]}, "c": {"300 K": [42, 42, 44, 69], "600 K": [43, 43, 46, 69], "900 K": [47, 47, 49, 69]}}, "undoped_seebeck_coefficient_microvolt_per_K": {"300 K": 22, "600 K": 36, "900 K": 44}, "undoped_seebeck_coefficient_with_scattering_by_density_of_states_microvolt_per_K": {"300 K": 12, "600 K": 17, "900 K": 20}, "undoped_seebeck_coefficient_by_axis_microvolt_per_K": {"a": {"300 K": 13, "600 K": 22, "900 K": 27}, "c": {"300 K": 49, "600 K": 82, "900 K": 101}}, "undoped_conductivity_over_relaxation_time_1e18_per_ohm_m_s": {"300 K": 59, "600 K": 62, "900 K": 67}, "undoped_conductivity_over_relaxation_time_by_axis_1e18_per_ohm_m_s": {"a": {"300 K": 68, "600 K": 71, "900 K": 77}, "c": {"300 K": 42, "600 K": 43, "900 K": 47}}, "undoped_carriers_of_each_sign_per_cm3": {"300 K": 6.5e+20, "600 K": 7.3e+20, "900 K": 8.6e+20}, "fermi_level_below_the_valence_band_top_eV": {"300 K": [0.22, 0.22, 0.23, 0.31], "600 K": [0.22, 0.22, 0.23, 0.31], "900 K": [0.21, 0.21, 0.22, 0.3]}, "conductivity_mass_in_electron_masses": {"300 K": [0.58, 0.58, 0.59, 0.62], "600 K": [0.61, 0.61, 0.61, 0.65], "900 K": [0.65, 0.65, 0.65, 0.69]}, "seebeck_mass_in_electron_masses": {"300 K": [1.6, 1.6, 1.7, 1.7], "600 K": [1.7, 1.7, 1.7, 1.8], "900 K": [1.7, 1.7, 1.7, 1.8]}, "highest_power_factor_over_relaxation_time_1e10_W_per_m_K2_s": {"300 K": 4.3, "600 K": 15, "900 K": 27}, "doping_at_that_power_factor_per_cm3": {"300 K": 1e+21, "600 K": 1e+21, "900 K": 1e+21}, "seebeck_coefficient_at_that_power_factor_microvolt_per_K": {"300 K": 23, "600 K": 44, "900 K": 57}, "overlap_of_these_bands_eV": 0.52}, "structure": {"cell": {"a": 5.664, "c": 11.286}, "sites": [["Cu", "2a", 0, 0, 0], ["Cu", "4d", 0, 0.5, 0.25], ["Sb", "2b", 0, 0, 0.5], ["Se", "8i", 0.2343, 0.2343, 0.1337]], "relaxed_in": "r²SCAN", "starting_structure": "a measured one from the Crystallography Open Database"}, "ground_state": {"method": "r²SCAN", "program": "dft", "energy_above_hull_meV_per_atom": 0, "magnetic_order": "none"}, "notes_on_the_results": {"notes": ["The undoped crystal's own electrons and holes change the coefficient by 10 μV/K or more up to 10²¹ per cm³ at 300 K, up to 10²¹ at 600 K and up to 10²¹ at 900 K, and the second set's often at heavier doping and lower temperature too. Those values hang on the overlap, and on giving electrons and holes the same relaxation time. r²SCAN can close a real gap. HSE06 gives these bands no gap.", "The bands have an overlap of 0.52 eV, against an overlap of 0.48 eV without spin–orbit coupling. A narrow gap or an overlap can change much with the method, and these results with it.", "Within 0.3 eV of their top, the valence bands have maxima at Γ (one valley) and at Γ (one valley, 0.15 eV lower).", "If the real crystal has a gap, even HSE06 may leave it too narrow or closed, since the structure was relaxed without one, which can move the bonds that set it.", "The undoped values hang on the overlap, and the coefficient above all on the assumption that electrons and holes have the same relaxation time.", "The highest power factor is sought among the dopings of 10¹⁷ to 10²¹ per cm³ that give the coefficient the carriers' own sign, and leave the Fermi level within 0.5 eV of the overlap. At 300, 600 and 900 K it is still rising at one of those limits. At 300, 600 and 900 K its coefficient is under 100 μV/K in size, so the carriers' own conduction of heat would leave a poor thermoelectric.", "The remaining notes are on the crystal's structure and ground state.", "Learned potentials relaxed some other structures of this formula and put them higher, and DFT didn't calculate them, so one may still be lower."]}, "run_times": {"this_property": ["r²SCAN+SOC single point with band energies, 4 runs (8 atoms, 288 k-points): from 48 s (bands at 27 k-points) to 2.3 min (bands at 262 k-points) on 16 vCPUs (AMD EPYC), summing to 7.2 min.", "BoltzTraP2, band interpolation and Boltzmann transport (8 atoms, 14 bands, 672 irreducible k-points): 26 s on 4 vCPUs (AMD EPYC).", "BoltzTraP2, band interpolation and search for valleys (8 atoms, 14 bands, 672 irreducible k-points): 21 s on 4 vCPUs (AMD EPYC).", "Together these used 2.0 vCPU-hours."]}}